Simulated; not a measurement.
{"formula": "Ti2Co3Zn", "space_group": "P4/mmm", "property": "electric field gradients and quadrupole couplings", "method": {"name": "r²SCAN", "program": "dft", "known_error": "In our tests on 74 crystals, none a known magnet or with a U, 83 quadrupole couplings lay typically 10% from the measured ones, but small ones can be far off, and in four salts with nearly degenerate d orbitals Fe's Mössbauer splittings were mostly 1.6 to 3 times too large."}, "notes": ["The gradients are for atoms at rest. Vzz is the tensor's principal value of largest size. A coupling is the size of eQVzz/h, for the isotope's tabulated quadrupole moment Q (Stone, IAEA, INDC(NDS)-0833, 2021). A site's number counts its element's sites in the structure's order.", "The gradients are those of the magnetic state, whose order, uneven filling of the orbitals or slight distortion can give a site a gradient or an asymmetry that the structure's symmetry forbids. Where it makes a site's atoms differ, the largest is given. An NQR line leaves out the hyperfine field of that order, which would split it.", "The remaining notes are on the crystal's structure and ground state.", "r²SCAN puts the magnetic metals Cr, Fe and Co too low in energy beside many of their compounds, so one that has been made can seem unstable, most of all where that element is among its competing phases.", "r²SCAN can give a metal moments that are too large, or that the real one lacks, and can choose the wrong order."], "caution": "Some of these results are doubtful; see the notes after them.", "structure": {"cell": {"a": 2.991, "c": 8.526}, "sites": [["Ti", "2g", 0, 0, 0.1751], ["Co", "1c", 0.5, 0.5, 0], ["Co", "2h", 0.5, 0.5, 0.3343], ["Zn", "1b", 0, 0, 0.5]], "relaxed_in": "r²SCAN", "starting_structure": "a calculated one from the Alexandria database"}, "values": {"sites": {"Ti": {"Vzz_1e21_V_per_m2": 1.07, "asymmetry": 0.0, "isotope": "49Ti", "quadrupole_coupling_size_MHz": 6.36, "highest_NQR_line_MHz": 1.36}, "Co1": {"Vzz_1e21_V_per_m2": -0.55, "asymmetry": 0.0, "Vzz_axis": "along c (towards a neighbouring Co)", "isotope": "59Co", "quadrupole_coupling_size_MHz": 5.57, "highest_NQR_line_MHz": 1.19}, "Co2": {"Vzz_1e21_V_per_m2": -1.18, "asymmetry": 0.0, "Vzz_axis": "along c", "isotope": "59Co", "quadrupole_coupling_size_MHz": 12.0, "highest_NQR_line_MHz": 2.57}, "Zn": {"Vzz_1e21_V_per_m2": -2.34, "asymmetry": 0.0, "isotope": "67Zn", "quadrupole_coupling_size_MHz": 6.9, "highest_NQR_line_MHz": 2.07}}}, "ground_state": {"method": "r²SCAN", "program": "dft", "energy_above_hull_meV_per_atom": 28, "magnetic_order": "antiferromagnetic", "kind_of_order_is_decided_in_this_method": false}, "notes_on_the_results": {"notes": ["At Co1, a coarser mesh of k-points changes the gradient by 9%.", "By Löwdin's projections, Co1's d orbitals hold 7.80 electrons, and dxy + dx²−y² − (dxz + dyz)/2 − dz² is +0.02, with z along the axis of Vzz; Co2's d orbitals hold 7.93 electrons, and dxy + dx²−y² − (dxz + dyz)/2 − dz² is 0.00, with z along the axis of Vzz. These counts move charge from anions to cations, so they compare only between sites with like neighbours, and to about 0.03 electron. A positive imbalance makes Vzz more positive, but uneven p orbitals, which aren't counted, often outweigh it.", "At Ti and Zn, a coarser mesh of k-points may change the gradient by up to a quarter, or by 0.04 × 10²¹ V/m² where it is small.", "The remaining notes are on the crystal's structure and ground state.", "The magnetic order is undecided, since the lowest states are too close to rank with confidence."]}, "run_times": {"this_property": ["r²SCAN single point with electric field gradients, 2 runs (12 atoms, spin-polarised): 34 s (576 k-points) and 77 s (1,350 k-points) on 16 vCPUs (AMD EPYC).", "r²SCAN single point (12 atoms, 576 k-points, spin-polarised): 23 s on 16 vCPUs (AMD EPYC).", "Together these used 36 vCPU-minutes."]}}